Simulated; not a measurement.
{"formula": "Ag1.25Cu0.75CdGeS4", "space_group": "Pmn2_1", "property": "random alloy", "of": {"alloy": "(Ag1-xCux)2CdGeS4", "x": 0.375}, "method": {"name": "r²SCAN on a special quasirandom cell of 96 atoms, at 0 K and without the entropy of mixing; the gap is HSE06's without spin–orbit coupling, self-consistent on one k-point, plus what a dense mesh adds in the end members, and with degenerate band edges averaged", "program": "The DFT code, and icet 4.0 for the arrangement", "known_error": "In our tests on 80 compounds of Cu or Ag, HSE06 missed the measured gap by 0.35 eV on average, and was usually too narrow; in 15 alloys, mostly of tetrahedral semiconductors, its bowing was 0.2 eV off on average."}, "notes": ["The distances are means over each shared site's 4 nearest atoms.", "The formation energy is relative to fcc Cu, fcc Ag, hcp Cd, diamond Ge and orthorhombic S₈.", "Our list of phases has no other structure of this formula, so none was compared."], "structure": {"cell": {"a": 7.799, "b": 6.833, "c": 6.519}, "sites": [[{"Ag": 0.625, "Cu": 0.375}, "4b", 0.2463, 0.1743, 0], ["Cd", "2a", 0, 0.3508, 0.4871], ["Ge", "2a", 0, 0.675, 0.9881], ["S", "2a", 0, 0.3651, 0.8791], ["S", "2a", 0, 0.6897, 0.3304], ["S", "4b", 0.2306, 0.8357, 0.8714]], "relaxed_in": "r²SCAN", "starting_structure": "one between the relaxed Ag2CdGeS4 and Cu2CdGeS4, both begun in the structure of Ag2CdGeS4, which is a calculated one from the Materials Project"}, "values": {"band_gap_eV": 1.62, "band_gap_with_spin_orbit_eV": 1.61, "gap_type": "direct", "valence_top_at": "Γ", "conduction_bottom_at": "Γ", "bowing_at_this_x_eV": 0.45, "end_members_gaps_in_this_structure_eV": {"Ag2CdGeS4": 1.76, "Cu2CdGeS4": 1.68}, "mixing_energy_meV_per_atom": 8.5, "interaction_parameter_eV_per_shared_site": 0.146, "formation_energy_eV_per_atom": -0.465, "density_g_per_cm3": 4.74, "volume_Å3_per_atom": 21.71, "volume_above_vegards_law_percent": -0.2, "mean_nearest_neighbour_distances_Å": {"Ag–S": 2.53, "Cu–S": 2.32}}, "ground_state": {"method": "r²SCAN", "program": "dft", "energy_above_hull_meV_per_atom": 9}, "notes_on_the_results": {"notes": ["The structure is the supercell's average, in Ag2CdGeS4's symmetry, and the atoms lie up to 0.27 Å from its sites. A learned potential took the relaxation's first steps, and DFT finished it."]}, "run_times": {"this_property": ["r²SCAN single point, 9 runs (16 atoms): from 41 s (120 k-points) to 2.1 min (36 k-points, spin-polarised) on 4 vCPUs, summing to 9.0 min.", "r²SCAN relaxation, 3 runs: from 24 s (16 atoms, 36 k-points, 6 steps) to 22 min (96 atoms, 2×2×2 k-mesh, 5 steps) on 16 vCPUs, summing to 24 min.", "r²SCAN relaxation, 2 runs (16 atoms): 67 s (36 k-points, 2 steps) and 3.6 min (3×3×3 k-mesh, 7 steps) on 4 vCPUs (Intel Xeon).", "r²SCAN single point with band energies, 3 runs: from 21 s (16 atoms, 36 k-points, bands at 66 k-points) to 1.9 min (96 atoms, 1 k-point, bands at 1 k-point) on 16 vCPUs (AMD EPYC), summing to 3.0 min.", "r²SCAN single point with band energies, 4 runs (16 atoms): from 19 s (36 k-points, bands at 4 k-points) to 55 s (72 k-points, bands at 4 k-points) on 4 vCPUs, summing to 1.9 min.", "The learned potential PET-MAD, first guess at the structure, which DFT may not use (16 atoms): 17 s on 4 vCPUs (AMD EPYC).", "The learned potential PET-MAD, relaxations of the shaken end members, with the choice of their supercell (96 atoms): 74 s on 4 vCPUs (AMD EPYC).", "HSE06 single point with band energies, 4 runs (16 atoms, bands at 1 k-point): from 2.8 min (6 k-points) to 3.1 min (54 k-points) on 16 vCPUs (Intel Xeon), summing to 12 min.", "icet and the learned potential PET-MAD, search for a special quasirandom structure, and its relaxation to start DFT from (96 atoms): 65 s on 4 vCPUs (AMD EPYC).", "r²SCAN+SOC single point with band energies, 2 runs (16 atoms, 6 k-points, bands at 1 k-point): 2.6 min each on 4 vCPUs (Intel Xeon).", "HSE06 single point with unfolded bands (96 atoms, 1 k-point, bands at 1 k-point): 7.1 min on 32 vCPUs (AMD EPYC).", "Together these used 16 vCPU-hours.", "Its runs, timed or not, include those on its pure end members."]}}